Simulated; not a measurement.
{"formula": "TlScGeI6", "space_group": "P312", "property": "effective masses", "method": {"name": "r²SCAN+rVV10 without spin–orbit coupling or phonons, as the bare bands' conductivity masses, averaged over each edge's carriers at 300 K", "program": "The DFT code and BoltzTraP2 26.3.1"}, "notes": ["A carrier's mass is the harmonic mean over directions.", "The distance to the next band is the least at one k-point, among the states within 0.1 eV of the edge.", "Spin–orbit coupling on its heavy atoms can change the masses markedly.", "Coordinates of k are in the reciprocal axes of the conventional cell.", "The remaining notes are on the crystal's structure and ground state.", "The gap of a halide in r²SCAN+rVV10 is typically 25 to 35% too narrow, by our tests.", "With spin–orbit coupling a gap in r²SCAN+rVV10 is usually too narrow, so it needn't be nearer the real one than the gap without."], "caution": "Some of these results are doubtful; see the notes after them.", "structure": {"cell": {"a": 7.559, "c": 7.305}, "sites": [["Tl", "1a", 0, 0, 0], ["Sc", "1d", "1/3", "2/3", 0.5], ["Ge", "1f", "2/3", "1/3", 0.5], ["I", "6l", 0.0088, 0.3728, 0.7308]], "relaxed_in": "r²SCAN+rVV10", "starting_structure": "a calculated one from the Alexandria database"}, "values": {"electron_mass_mₑ": 4.9, "electron_masses_by_direction_mₑ": {"in the ab plane": 6.7, "along c": 3.2}, "electron_density_of_states_mass_mₑ": 9.7, "effective_density_of_conduction_states_at_300_K_per_cm3": 7.6e+20, "conduction_bottom_at": "near k = (0.4, −0.2, 0.4)", "distance_to_the_next_conduction_band_eV": 0.0, "hole_mass_mₑ": 2.1, "hole_masses_by_direction_mₑ": {"in the ab plane": 1.9, "along c": 2.9}, "hole_density_of_states_mass_mₑ": 2.3, "effective_density_of_valence_states_at_300_K_per_cm3": 9e+19, "valence_top_at": "Γ", "distance_to_the_next_valence_band_eV": 0.5}, "ground_state": {"method": "r²SCAN+rVV10", "program": "dft", "energy_above_hull_meV_per_atom": 35, "magnetic_order": "none"}, "notes_on_the_results": {"notes": ["With spin–orbit coupling the valence top is at a point near k = (0, 0, 0.17), so the holes' masses may differ from these."], "on_the_method": {"known_error": "We have no test on bands as narrow as its electrons', whose masses depend strongly on the functional, and whose real carriers often hop as small polarons."}}, "run_times": {"this_property": ["r²SCAN+rVV10 single point with band energies, 2 runs (9 atoms, 36 k-points): 7 s (bands at 1 k-point) and 26 s (bands at 24 k-points) on 4 vCPUs (Intel Xeon).", "r²SCAN+rVV10 single point with band energies, 4 runs (9 atoms, 36 k-points): from 25 s (bands at 154 k-points) to 48 s (bands at 320 k-points) on 16 vCPUs (Intel Xeon), summing to 2.5 min.", "BoltzTraP2, band interpolation and Boltzmann transport (9 atoms, 5 bands, 389 irreducible k-points): 3 s on 4 vCPUs (AMD EPYC).", "Together these used 43 vCPU-minutes."]}}